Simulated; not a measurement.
{"formula": "ZrTiMoO6", "space_group": "Pc", "property": "magnetic ground state among collinear orders", "method": {"name": "r²SCAN+U (U = 1.4 eV on Ti and 2.7 eV on Mo)", "program": "dft", "known_error": "On oxides and halides with a U in our tests, it told rightly whether a magnet has a net moment or is an antiferromagnet in 158 of 184, missed measured ordered moments by 0.3 μB on average, and gave an order to 10 of 11 that really have none. Its competing phases and elements may have used one too. Put on one zero, their energies agreed within 0.13 meV per atom in nine of ten, but about one magnetic run in fifty ended in another state."}, "notes": ["The moments are spins alone, and a site's is that within a sphere whose radius is about 0.4 of its atom's shortest bond. That holds only a third to three quarters of a 4d or 5d ion's spin.", "The gap in r²SCAN+U may be too narrow, but a U on Mo or W can also open a gap in a crystal that is really a metal.", "With a U, an order of the d orbitals can distort a crystal far more than it really does."], "caution": "Some of these results are doubtful; see the notes after them.", "values": {"magnetic_order": "ferromagnetic", "kind_of_order_is_decided_in_this_method": false, "net_moment_μB_per_formula_unit": 2.0, "magnetisation_T": 0.22, "site_moments_μB": {"Ti": 0.06, "Mo": 1.11}, "list_of_orders_from_another_structure_or_filling": [{"order": "spins opposed in half of the Mo–Mo pairs at 4.72 Å and half at 5.76 Å", "energy_meV_per_magnetic_atom": -2.2}, {"order": "parallel spins", "energy_meV_per_magnetic_atom": 0}, {"order": "spins opposed in none of the Mo–Mo pairs at 4.72 Å and half at 5.76 Å", "energy_meV_per_magnetic_atom": 0.8}, {"order": "spins opposed in all of the Mo–Mo pairs at 4.72 Å and half at 5.76 Å", "energy_meV_per_magnetic_atom": 1.4}]}, "structure": {"cell": {"a": 4.721, "b": 4.727, "c": 10.459, "beta": 116.15}, "sites": [["Zr", "2a", 0, 0.2488, 0], ["Ti", "2a", 0.3245, 0.2521, 0.3345], ["Mo", "2a", 0.6658, 0.2478, 0.6679], ["O", "2a", 0.0399, 0.0386, 0.8341], ["O", "2a", 0.3046, 0.4444, 0.4929], ["O", "2a", 0.3718, 0.0534, 0.1754], ["O", "2a", 0.6278, 0.4473, 0.8291], ["O", "2a", 0.6852, 0.069, 0.4979], ["O", "2a", 0.979, 0.447, 0.1764]], "relaxed_in": "r²SCAN+U (U = 1.4 eV on Ti and 2.7 eV on Mo)", "starting_structure": "a calculated one from the Alexandria database"}, "ground_state": {"method": "r²SCAN+U", "program": "dft", "energy_above_hull_meV_per_atom": 61}, "notes_on_the_results": {"notes": ["Opposed spins lay about as low or lower in the rougher runs, and that order may not have been relaxed in the structure by which parallel spins then gained, so the kind of order isn't decided.", "By their coarse meshes of k-points, the list's energies can be several meV off.", "The runs in the list of orders had another structure, spin state or filling of the orbitals than the ground state, so their energies don't measure the coupling of its spins.", "The crystal's relaxation began in space group P4_2nm with 18 atoms in the primitive cell, and didn't keep that symmetry.", "This is the lowest state found from eight collinear starts. The list's distances and energies, per Mo, are from rougher runs with fewer k-points, on the structure to which parallel spins first relaxed. With the two compared states relaxed and with the full k-points, the best other state of short period (spins opposed in none of the pairs at 4.72 Å and all at 5.76 Å) lies 1.4 meV per Mo higher. An order that turns over less often, as with two layers up and two down, or unevenly, as with one spin in four, lies closer to parallel spins, at +0.6 meV per Mo with the full k-points, but isn't counted as the best other state. At least one more order whose period is longer than the shortest in its direction lies closer too, and isn't counted either. The gap depends on the magnetic order: on the k-points of the final runs in r²SCAN+U, an order with opposed spins at +1.4 meV per Mo has a gap about 0.4 eV wider than the given order's. The list leaves out further states, from +1.8 up.", "Parallel spins gain 59 meV per Mo by a distortion that changes the crystal's symmetry, to which an opposed order led, and the comparison allows for that.", "The electrons with a U may settle in several states, and this is the lowest that a search found in this cell. The orbitals with a U have less symmetry than the starting structure, and the atoms were free to follow."]}}